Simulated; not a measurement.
{"formula": "Ti10Ga6N", "space_group": "P-31m", "property": "shifts of the vibrations at Γ with pressure", "method": {"name": "harmonic modes at Γ, from force constants by displacements in r²SCAN, in cells with 2% less and more volume, with the shape and atoms relaxed, in the same magnetic order", "program": "The DFT code, with our own scripts for the modes and their slopes", "known_error": "In our only test on a metal, Sb, the slope was nearly twice the measured one, while in 14 insulators without moments, half of 62 measured slopes, all under 10 cm⁻¹ per GPa, were met within 0.4."}, "notes": ["A Grüneisen parameter is −d ln ν/d ln V, and a slope is that times the frequency over the bulk modulus, both at zero pressure and 0 K.", "In our tests, two codes' Grüneisen parameters differed by up to 0.15 for lines above 170 cm⁻¹, and mostly by up to 0.4 for those from 90 to 150, and none under 90 was compared. For a line near 90 cm⁻¹ that pressure softens fast, they were −5.9 and −4.4.", "In our tests on 20 non-magnetic metals in r²SCAN, 1.5 times the k-points along each axis changed the highest line's Grüneisen parameter by 3% or less in 18, and by 10 and 14% in the other two.", "The k-points can move a metal's low modes far: in our tests a denser mesh raised one by half in one metal, and made a large imaginary one real in another.", "The remaining notes are on the crystal's structure and ground state.", "r²SCAN can give a metal moments that are too large, or that the real one lacks, and can choose the wrong order."], "caution": "Some of these results are doubtful; see the notes after them.", "structure": {"cell": {"a": 7.562, "c": 5.277}, "sites": [["Ti", "2c", "1/3", "2/3", 0], ["Ti", "2d", "1/3", "2/3", 0.5], ["Ti", "6k", 0.2298, 0, 0.2375], ["Ga", "6k", 0.3999, 0, 0.7446], ["N", "1a", 0, 0, 0]], "relaxed_in": "r²SCAN", "starting_structure": "a guess, made by putting other elements into another crystal's structure, and relaxing or resizing it with learned potentials"}, "values": {"highest_mode_slope_cm-1_per_GPa": 4.5, "highest_mode_gruneisen_parameter": 1.25, "least_gruneisen_parameter_of_modes_from_50_cm-1": -0.1, "modes": [{"frequency_cm-1": 55, "symmetry": "Eg", "allowed_in": "Raman", "gruneisen_parameter": -0.1, "slope_cm-1_per_GPa": 0.0, "kinetic_energy_and_motion": "Ga 65%, Ti 35%"}, {"frequency_cm-1": 131, "symmetry": "Eu", "allowed_in": "infrared", "gruneisen_parameter": 1.2, "slope_cm-1_per_GPa": 1.2, "kinetic_energy_and_motion": "Ga 63%, Ti 36%"}, {"frequency_cm-1": 134, "symmetry": "Eg", "allowed_in": "Raman", "gruneisen_parameter": 1.1, "slope_cm-1_per_GPa": 1.1, "kinetic_energy_and_motion": "Ga 65%, Ti 35%"}, {"frequency_cm-1": 135, "symmetry": "Eu", "allowed_in": "infrared", "gruneisen_parameter": 1.4, "slope_cm-1_per_GPa": 1.4, "kinetic_energy_and_motion": "Ga 64%, Ti 35%"}, {"frequency_cm-1": 147, "symmetry": "A1g", "allowed_in": "Raman", "gruneisen_parameter": 1.3, "slope_cm-1_per_GPa": 1.5, "kinetic_energy_and_motion": "Ga 91%"}, {"frequency_cm-1": 149, "symmetry": "A2u", "allowed_in": "infrared", "gruneisen_parameter": 2.0, "slope_cm-1_per_GPa": 2.2, "kinetic_energy_and_motion": "Ti 66%, Ga 32%; shifts Ti₆N groups"}, {"frequency_cm-1": 152, "symmetry": "Eg", "allowed_in": "Raman", "gruneisen_parameter": 1.7, "slope_cm-1_per_GPa": 1.9, "kinetic_energy_and_motion": "Ti 95%; turns Ti₆N groups"}, {"frequency_cm-1": 161, "symmetry": "A2g", "allowed_in": "neither Raman nor infrared", "gruneisen_parameter": 0.7, "slope_cm-1_per_GPa": 0.9, "kinetic_energy_and_motion": "Ga 68%, Ti 32%"}, {"frequency_cm-1": 179, "symmetry": "A2u", "allowed_in": "infrared", "gruneisen_parameter": 1.08, "slope_cm-1_per_GPa": 1.4, "kinetic_energy_and_motion": "Ga 83%, Ti 17%"}, {"frequency_cm-1": 182, "symmetry": "Eg", "allowed_in": "Raman", "gruneisen_parameter": 1.92, "slope_cm-1_per_GPa": 2.6, "kinetic_energy_and_motion": "Ti 86%; stretches Ti–N antisymmetrically"}, {"frequency_cm-1": 191, "symmetry": "A1g", "allowed_in": "Raman", "gruneisen_parameter": 1.24, "slope_cm-1_per_GPa": 1.8, "kinetic_energy_and_motion": "Ga 91%"}, {"frequency_cm-1": 193, "symmetry": "Eu", "allowed_in": "infrared", "gruneisen_parameter": 1.79, "slope_cm-1_per_GPa": 2.6, "kinetic_energy_and_motion": "Ti 68%, Ga 32%; bends Ti₆N groups"}, {"frequency_cm-1": 193, "symmetry": "Eg", "allowed_in": "Raman", "gruneisen_parameter": 1.52, "slope_cm-1_per_GPa": 2.2, "kinetic_energy_and_motion": "Ga 54%, Ti 46%"}, {"frequency_cm-1": 199, "symmetry": "A1u", "allowed_in": "neither Raman nor infrared", "gruneisen_parameter": 1.22, "slope_cm-1_per_GPa": 1.8, "kinetic_energy_and_motion": "Ga 71%, Ti 29%"}, {"frequency_cm-1": 216, "symmetry": "Eu", "allowed_in": "infrared", "gruneisen_parameter": 1.58, "slope_cm-1_per_GPa": 2.6, "kinetic_energy_and_motion": "Ti 75%, Ga 22%; bends Ti₆N groups"}, {"frequency_cm-1": 216, "symmetry": "A1g", "allowed_in": "Raman", "gruneisen_parameter": 2.18, "slope_cm-1_per_GPa": 3.5, "kinetic_energy_and_motion": "Ti 84%, Ga 16%; bends Ti₆N groups"}, {"frequency_cm-1": 218, "symmetry": "A2g", "allowed_in": "neither Raman nor infrared", "gruneisen_parameter": 1.18, "slope_cm-1_per_GPa": 1.9, "kinetic_energy_and_motion": "Ti 100%"}, {"frequency_cm-1": 238, "symmetry": "Eu", "allowed_in": "infrared", "gruneisen_parameter": 1.35, "slope_cm-1_per_GPa": 2.4, "kinetic_energy_and_motion": "Ti 94%"}, {"frequency_cm-1": 241, "symmetry": "A2u", "allowed_in": "infrared", "gruneisen_parameter": 1.23, "slope_cm-1_per_GPa": 2.2, "kinetic_energy_and_motion": "Ti 73%, Ga 27%"}, {"frequency_cm-1": 249, "symmetry": "Eg", "allowed_in": "Raman", "gruneisen_parameter": 1.43, "slope_cm-1_per_GPa": 2.7, "kinetic_energy_and_motion": "Ti 67%, Ga 33%"}, {"frequency_cm-1": 254, "symmetry": "A2u", "allowed_in": "infrared", "gruneisen_parameter": 1.55, "slope_cm-1_per_GPa": 3.0, "kinetic_energy_and_motion": "Ti 88%; bends Ti₆N groups"}, {"frequency_cm-1": 264, "symmetry": "Eg", "allowed_in": "Raman", "gruneisen_parameter": 1.65, "slope_cm-1_per_GPa": 3.3, "kinetic_energy_and_motion": "Ti 66%, Ga 34%"}, {"frequency_cm-1": 271, "symmetry": "A2g", "allowed_in": "neither Raman nor infrared", "gruneisen_parameter": 1.23, "slope_cm-1_per_GPa": 2.5, "kinetic_energy_and_motion": "Ti 94%; turns Ti₆N groups"}, {"frequency_cm-1": 272, "symmetry": "A1u", "allowed_in": "neither Raman nor infrared", "gruneisen_parameter": 1.56, "slope_cm-1_per_GPa": 3.2, "kinetic_energy_and_motion": "Ti 71%, Ga 29%; bends Ti₆N groups"}, {"frequency_cm-1": 276, "symmetry": "Eu", "allowed_in": "infrared", "gruneisen_parameter": 1.51, "slope_cm-1_per_GPa": 3.1, "kinetic_energy_and_motion": "Ti 80%, Ga 20%"}, {"frequency_cm-1": 282, "symmetry": "Eg", "allowed_in": "Raman", "gruneisen_parameter": 1.52, "slope_cm-1_per_GPa": 3.2, "kinetic_energy_and_motion": "Ti 70%, Ga 30%"}, {"frequency_cm-1": 289, "symmetry": "Eu", "allowed_in": "infrared", "gruneisen_parameter": 1.63, "slope_cm-1_per_GPa": 3.5, "kinetic_energy_and_motion": "Ti 52%, Ga 48%"}, {"frequency_cm-1": 297, "symmetry": "A2u", "allowed_in": "infrared", "gruneisen_parameter": 1.4, "slope_cm-1_per_GPa": 3.1, "kinetic_energy_and_motion": "Ti 97%"}, {"frequency_cm-1": 297, "symmetry": "A1g", "allowed_in": "Raman", "gruneisen_parameter": 1.48, "slope_cm-1_per_GPa": 3.3, "kinetic_energy_and_motion": "Ti 98%; stretches Ti–N symmetrically"}, {"frequency_cm-1": 320, "symmetry": "A2g", "allowed_in": "neither Raman nor infrared", "gruneisen_parameter": 1.55, "slope_cm-1_per_GPa": 3.7, "kinetic_energy_and_motion": "Ti 74%, Ga 26%"}, {"frequency_cm-1": 429, "symmetry": "A2u", "allowed_in": "infrared", "gruneisen_parameter": 1.53, "slope_cm-1_per_GPa": 4.9, "kinetic_energy_and_motion": "N 94%; stretches Ti–N antisymmetrically"}, {"frequency_cm-1": 475, "symmetry": "Eu", "allowed_in": "infrared", "gruneisen_parameter": 1.25, "slope_cm-1_per_GPa": 4.5, "kinetic_energy_and_motion": "N 93%; stretches Ti–N antisymmetrically"}], "bulk_modulus_GPa": 133, "percent_change_of_axes_for_1_percent_of_volume": {"a": 0.29, "c": 0.42}}, "ground_state": {"method": "r²SCAN", "program": "dft", "energy_above_hull_meV_per_atom": 4, "magnetic_order": "ferromagnetic"}, "notes_on_the_results": {"notes": ["If it's really a metal, free electrons largely hide the infrared lines.", "A separate calculation of its harmonic spectrum, by frozen waves, found no imaginary mode at its own wavevectors."]}, "run_times": {"this_property": ["r²SCAN relaxation in a fixed cell, 5 runs (17 atoms, 490 k-points, spin-polarised): from 36 s (2 steps) to 82 s (3 steps) on 16 vCPUs (AMD EPYC), summing to 5.0 min.", "r²SCAN finite-difference Γ-point phonons with their ground state, 3 runs (17 atoms, 490 k-points, spin-polarised): 19 to 24 min each on 16 vCPUs (AMD EPYC), summing to 64 min.", "Together these used 18 vCPU-hours."]}}